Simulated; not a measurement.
{"formula": "Ni2VSn", "space_group": "I4/mmm", "property": "relaxed structure and ground state", "method": {"name": "r²SCAN+rVV10", "program": "dft", "spin_orbit_shift_from": {"band gap": "r²SCAN+rVV10+SOC", "formation energy": "r²SCAN+rVV10+SOC"}, "in_general": "The crystal is relaxed with density functional theory in a plane-wave PAW code, using r²SCAN+rVV10, with spin. That is r²SCAN, a meta-GGA functional, with the nonlocal rVV10 term for dispersion forces. DFT starts from a learned potential's guess (PET-MAD or PET-OMat) where that lies near the starting structure, and from the starting structure too where the guess goes far. A few collinear magnetic orders are tried wherever a moment survives, and the relaxation keeps the starting symmetry unless such an order lowers it. All this is at 0 K, for perfectly ordered crystals, without zero-point energy, spin–orbit coupling or a Hubbard U.", "caveats": ["In our tests, without rVV10, r²SCAN made most magnetic metals' net moments too large, a few by over half. A weak moment can be several times too large, and even a large one may not be real."]}, "notes": ["In our tests, without rVV10, r²SCAN made most magnetic metals' net moments too large, a few by over half. A weak moment can be several times too large, and even a large one may not be real."], "caution": "Some of these results are doubtful; see the notes after them.", "values": {"volume_Å3_per_atom": 13.48, "density_g_per_cm3": 8.84, "formation_energy_eV_per_atom": -0.155, "cohesive_energy_eV_per_atom": 4.71, "band_gap_eV": 0.0, "formation_energy_with_spin_orbit_eV_per_atom": -0.153, "band_gap_with_spin_orbit_eV": 0.0, "magnetic_order": "antiferromagnetic", "net_spin_moment_μB_per_formula_unit": 0.0, "largest_atomic_spin_moment_μB": 1.53}, "structure": {"cell": {"a": 4.144, "c": 6.279}, "sites": [["Ni", "4d", 0, 0.5, 0.25], ["V", "2a", 0, 0, 0], ["Sn", "2b", 0, 0, 0.5]], "relaxed_in": "r²SCAN+rVV10", "starting_structure": "a measured one from the Crystallography Open Database", "before_relaxation": {"space_group": "Fm-3m", "cell": {"a": 6.035}, "sites": [["Ni", "8c", 0.25, 0.25, 0.25], ["V", "4a", 0, 0, 0], ["Sn", "4b", 0.5, 0.5, 0.5]]}}, "measured": ["Measured at an unlisted temperature, in space group Fm-3m: a = 6.035 Å (Dopovidi Akademii Nauk Ukrains'koi RSR, page 1606, 1963; COD 1522212). The relaxed volume is 1.9% smaller. The relaxed crystal is less symmetric than the measured one: its cell's shape differs by strains of up to 4.6%."], "notes_on_the_results": {"notes": ["Relaxed Ni₂VSn: space group I4/mmm, 4 atoms in the primitive cell, 13.48 Å³ per atom, 8.84 g/cm³", "The crystal began in space group Fm-3m with 4 atoms in the primitive cell, and lost some of that symmetry.", "Neighbours: Ni has 4 V at 2.60 Å, 4 Sn at 2.60 Å and 4 Ni at 2.93 Å. V has 8 Ni at 2.60 Å and 6 Sn (4 at 2.93 and 2 at 3.14 Å). Sn has 8 Ni at 2.60 Å and 6 V (4 at 2.93 and 2 at 3.14 Å).", "Formation energy: −0.155 eV per atom, from ferromagnetic fcc Ni (space group Fm-3m), bcc V (space group Im-3m) and grey Sn (space group Fd-3m).", "Magnetism: antiferromagnetic, with no net moment. Spins are parallel out to 4.14 Å, and opposed in all of the V–V pairs at 4.29 Å and in none at 5.86 Å. The spins form alternating (001) layers, 3.1 Å apart. In the usual cubic axes of the undistorted crystal, they are (100) layers. The moments within atomic spheres, whose radii are about 0.4 of each atom's shortest bond and so grow with it, are V ±1.53 μB.", "This is the lowest state found from seven collinear starts. On the structure relaxed from parallel spins, rougher runs with fewer k-points give the states these energies in meV per V, by the share of V–V pairs that are opposed: half at 4.24 Å and 2/3 at 6.00 Å, −37; 7/12 at 4.24 Å and half at 6.00 Å, −30; half at 4.24 Å and all at 6.00 Å, −29; this order (2/3 at 4.24 Å and none at 6.00 Å), −28; parallel, 0. With each relaxed and with the full k-points, this state lies 52 meV per V below parallel spins. The order that is lowest in the list was relaxed too, and ended clearly higher. The list leaves out further states, from −16.0 up.", "By our own fit to the orders' energies, the couplings compete. So a non-collinear order, which this search leaves out, is likely to be lower.", "Band gap (r²SCAN+rVV10): none, so it is a metal. The density of states at the Fermi level, averaged over about 0.1 eV, is 0.69 per eV per atom.", "In r²SCAN+rVV10 it is a metal with spin–orbit coupling and without it. The coupling hardly changes the density of states at the Fermi level.", "Spin moments in μB with the coupling (and without it, on the same k-mesh), started from the ground state's own along c: V 1.50 (1.51). Orbital moments aren't counted.", "In r²SCAN+rVV10 the coupling raises the formation energy by 0.002 eV per atom, to −0.153."]}, "run_times": {"this_calculation": ["r²SCAN+rVV10 single point, 8 runs: from 4 s (4 atoms, 9×9×9 k-mesh, light settings) to 13 s (8 atoms, 432 k-points, spin-polarised, light settings) on 4 vCPUs (Intel Xeon), summing to 60 s.", "r²SCAN+rVV10 single point, 4 runs (spin-polarised): from 10 s (8 atoms, 810 k-points) to 26 s (16 atoms, 256 k-points, light settings) on 16 vCPUs, summing to 65 s.", "r²SCAN+rVV10 relaxation (4 atoms, 9×9×9 k-mesh, spin-polarised, 5 steps): 12 s on 4 vCPUs (Intel Xeon).", "r²SCAN+rVV10 relaxation, 3 runs (spin-polarised): from 11 s (4 atoms, 16×16×16 k-mesh, 4 steps) to 40 s (16 atoms, 200 k-points, 9 steps) on 16 vCPUs (Intel Xeon), summing to 65 s.", "r²SCAN+rVV10 single point with band energies (8 atoms, 810 k-points, bands at 193 k-points, spin-polarised): 9 s on 16 vCPUs (AMD EPYC).", "r²SCAN+rVV10 single point with density of states (8 atoms, 245 k-points, 1,960-point k-mesh for the density of states, spin-polarised): 6 s on 16 vCPUs (AMD EPYC).", "r²SCAN+rVV10+SOC single point with density of states (8 atoms, 245 k-points, 1,960-point k-mesh for the density of states): 4.1 min on 16 vCPUs (AMD EPYC).", "Together these used 1.8 vCPU-hours."]}}